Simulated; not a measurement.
{"formula": "HeAs2O3", "space_group": "Fd-3m", "property": "refractive index and optical absorption", "method": {"name": "r²SCAN+rVV10 by independent particles, moved to HSE06's gap, without excitons, local fields, phonons or spin–orbit coupling", "program": "dft", "known_error": "In our tests on three crystals of molecules or rare-gas atoms the refractive index was 6 to 9% too high, partly because their relaxed cells are denser than the measured ones."}, "notes": ["The onsets rest on HSE06's gap, which is too narrow in such crystals, and leave out excitons, which lower a real edge and so take back much of that error, or reverse it. In our two tests, that gap lay 0.3 and 0.4 eV above the measured edge of absorption.", "The remaining notes are on the crystal's structure and ground state.", "In a crystal of molecules, the gap in r²SCAN+rVV10 was typically 35 to 45% narrower than by G₀W₀ in our tests."], "values": {"refractive_index_at_long_wavelengths": 1.83, "electronic_permittivity": 3.34, "refractive_index_at_589_nm": 1.86, "abbe_number": 34, "onset_of_direct_absorption_at_1_per_μm_eV": 5.51, "onset_above_band_gap_eV": 0.23, "onset_of_direct_absorption_at_10_per_μm_eV": 5.7, "direct_absorption_at_589_nm_per_μm": 0, "efficiency_of_an_ideal_solar_cell_0.5_μm_thick_by_direct_absorption_percent": 0.0}, "structure": {"origin_choice": 2, "cell": {"a": 11.184}, "sites": [["He", "16c", 0, 0, 0], ["As", "32e", 0.2728, 0.2728, 0.2728], ["O", "48f", 0.4519, 0.125, 0.125]], "relaxed_in": "r²SCAN+rVV10", "starting_structure": "a calculated one from the Materials Cloud three-dimensional crystals database, as copied in the data set Massive Atomic Diversity"}, "ground_state": {"method": "r²SCAN+rVV10", "program": "dft", "energy_above_hull_meV_per_atom": 14, "magnetic_order": "none"}, "notes_on_the_results": {"notes": ["Every transition is moved up by 0.90 eV, which makes the least direct gap 5.47 eV, as in HSE06. The band gap in HSE06 is 5.28 eV, and without phonons nothing is absorbed between the two.", "The transition across r²SCAN+rVV10's least direct gap, at Γ, is forbidden or nearly so: its Kane energy 2|p|²/m is under 0.01 eV. The first transition at that point whose mean Kane energy is 1 eV or more lies 0.07 eV higher.", "Up to 12 eV, the mean ε₂, smoothed by 0.1 eV, has peaks of 4.8 at 7.2 eV, 5.5 at 7.8 eV and 3.7 at 10.3 eV."]}, "run_times": {"this_property": ["HSE06 single point with band energies (24 atoms, 16 k-points, bands at 2 k-points): 29 s on 16 vCPUs (AMD EPYC).", "r²SCAN+rVV10 single point with independent-particle optics (24 atoms, 4×4×4 k-mesh, 174 bands, k·p interpolation between the k-points): 42 s on 4 vCPUs (AMD EPYC).", "r²SCAN+rVV10 single point with independent-particle optics (24 atoms, 4×4×4 k-mesh, 1 k-point for the optics, 47 empty bands): 32 s on 4 vCPUs (AMD EPYC).", "Together these used 13 vCPU-minutes."]}}